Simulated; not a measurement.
{"formula": "CuAtO3(OH)", "space_group": "Pnma", "property": "orbital make-up of the electronic states", "method": {"name": "r²SCAN+U (U = 3 eV on Cu), with Löwdin's projections of the states", "program": "our DFT code", "known_error": "In our tests on eleven compounds of Cr to Ni, VASP's U, which acts on other orbitals than our DFT code's, gave the d states 1 to 9 points more of the valence edge, in one made the lowest empty state another band's, and moved the d states' centre up by up to 0.4 eV and the anion's p down by up to 0.6 in the five where those were compared, while another choice of orbitals often changes a share by 10 to 60% of itself."}, "notes": ["Our DFT code projects the states on free atoms' orbitals, made orthogonal by Löwdin's method, and our own script averages over energy, so counts and shares are approximate.", "A shell's centre is the mean energy of the middle 80% of its filled states, over all its element's atoms, and its marks are the means around their 10% and 90% points. Its count includes its share of the bonds, so a formally empty shell has one too.", "What a shell has below the lowest energy that is counted, as in the 2s bands of N, O and F, is left out, so its count can be short.", "Energies are from the valence-band top, and states are counted down to −12 eV. A shell may have gaps between its marks, so its centre is a mean and needn't be a level. Weight in a distant band can pull a mark far out, and the centre too.", "The U lowers the filled states of the shell that it acts on and raises the empty ones, so these figures depend on its size.", "The shares of the highest filled and the lowest empty state are means over any states that are degenerate with them. Those within 0.3 eV can differ, since a flatter band nearby can outweigh that state.", "The rest of the states lies in shells that aren't named, such as most elements' outer s, or in no orbital, as between the atoms. Most metals' empty p shells aren't projected on, so their neighbours' counts and shares take in part of that weight.", "These states are calculated without spin–orbit coupling, which would split At 6p.", "The remaining notes are on the crystal's structure and ground state.", "Nearly all the compounds of At from which the hull is built are copies of like elements' compounds, so a missing competing phase is likelier than usual.", "Spin–orbit coupling, left out unless a result names it, is strong in At. In our r²SCAN tests it raised four astatides' formation energies by 0.2 eV per At atom, lowered KAtF₄'s by as much, and narrowed the astatides' gaps by up to 0.9 eV.", "In our tests on ten oxides and oxychlorides of divalent Cu, the gap in r²SCAN with a U missed measured ones by 0.4 eV on average, and was from 1.0 too narrow to 0.4 too wide.", "With spin–orbit coupling a gap in r²SCAN+U is usually too narrow, so it needn't be nearer the real one than the gap without.", "r²SCAN+U can choose the wrong magnetic order, or give one to a crystal that really has none."], "caution": "The crystal's structure or ground state is in some doubt; see the notes after the results.", "structure": {"cell": {"a": 11.003, "b": 6.579, "c": 4.594}, "sites": [["Cu", "4a", 0, 0, 0], ["At", "4c", 0.2518, 0.25, 0.0533], ["O", "4c", 0.0363, 0.25, 0.2129], ["O", "4c", 0.3955, 0.25, 0.8142], ["O", "8d", 0.1624, 0.0381, 0.8164], ["H", "4c", 0.5057, 0.25, 0.0851]], "relaxed_in": "r²SCAN+U (U = 3 eV on Cu)", "starting_structure": "a guess, made by putting other elements into another crystal's structure, with its cell estimated from like compounds, by learned potentials and a fit to DFT's volumes"}, "values": {"filled_shells": {"Cu 3d": {"electrons_per_atom": 9.2, "centre_eV": -3.1, "lower_mark_eV": -5.3, "upper_mark_eV": -1.1}, "At 6p": {"electrons_per_atom": 2.0, "centre_eV": -5.03, "lower_mark_eV": -6.7, "upper_mark_eV": -2.1}, "O 2p": {"electrons_per_atom": 5.0, "centre_eV": -2.72, "lower_mark_eV": -6.0, "upper_mark_eV": -0.6}, "H 1s": {"electrons_per_atom": 0.3, "centre_eV": -6.36, "lower_mark_eV": -7.4, "upper_mark_eV": -3.0}}, "shares_within_0.3_eV_of_the_valence_band_top_percent": {"O 2p": 76, "Cu 3d": 17, "At 6p": 2, "the rest": 6}, "shares_within_0.3_eV_of_the_conduction_band_bottom_percent": {"Cu 3d": 64, "O 2p": 26, "At 6p": 4, "the rest": 6}, "shares_of_the_highest_filled_state_percent": {"O 2p": 78, "Cu 3d": 12, "At 6p": 3, "the rest": 7}, "shares_of_the_lowest_empty_state_percent": {"Cu 3d": 62, "O 2p": 23, "At 6p": 7, "the rest": 8}}, "ground_state": {"method": "r²SCAN+U", "program": "our DFT code", "energy_above_hull_meV_per_atom": 0, "magnetic_order": "antiferromagnetic"}, "notes_on_the_results": {"notes": ["The remaining notes are on the crystal's structure and ground state.", "The electrons with a U may settle in several states, and this is the lowest that a search found in this cell.", "The ground state's band edges weren't searched for again with spin–orbit coupling, so its gap with that may be too wide."]}, "run_times": {"this_property": ["Our DFT code, r²SCAN+U single point with density of states (28 atoms, 72 k-points, 540-point k-mesh for the density of states, spin-polarised): 4.1 min on 16 vCPUs (Intel Xeon)."]}}